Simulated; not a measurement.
{"formula": "Rh3Pt12Zn", "space_group": "P4/mmm", "property": "relaxed structure and formation energy", "method": {"name": "r²SCAN", "program": "dft", "known_error": "On alloys and other crystals with few anions or none in our tests, it missed measured formation enthalpies by 0.05 eV per atom and volumes by 1.5% on average. Its competing phases and elements may have used any of our builds. Put on one zero, their energies agreed within 0.13 meV per atom in nine of ten, but about one magnetic run in fifty ended in another state."}, "notes": ["A learned potential took the relaxation's first steps, and DFT finished it. No distortion of lower symmetry was looked for, except any that an order of spins or orbitals brings, so the crystal may be unstable against one.", "The values with spin–orbit coupling rest on a further run, with no atom moved and the spins started along c. All the others leave it out.", "The hull is built from a list of measured and predicted phases of these elements, in the same method. Most of those were relaxed by a learned potential and then loosely by DFT, which in a few left the potential's cell as it was.", "In our tests the cohesive energies of 22 transition metals missed by 0.4 eV per atom on average, and a compound carries its elements' errors in proportion.", "The states at the Fermi level are averaged over about 0.1 eV.", "A label such as Rh1 counts that element's sites, in the structure's order.", "The formation energy is relative to fcc Rh, fcc Pt and hcp Zn.", "Our list of phases has no other structure of this formula, so none was compared.", "The magnetic orders were compared without spin–orbit coupling, which is strong on Rh, and can change which is lowest.", "r²SCAN can give a metal moments that are too large, or that the real one lacks, and can choose the wrong order."], "structure": {"cell": {"a": 3.904, "c": 15.653}, "sites": [["Rh", "1a", 0, 0, 0], ["Rh", "2g", 0, 0, 0.2489], ["Pt", "1c", 0.5, 0.5, 0], ["Pt", "1d", 0.5, 0.5, 0.5], ["Pt", "2h", 0.5, 0.5, 0.2514], ["Pt", "4i", 0, 0.5, 0.1252], ["Pt", "4i", 0, 0.5, 0.3763], ["Zn", "1b", 0, 0, 0.5]], "relaxed_in": "r²SCAN", "before_relaxation": {"source": "a calculated one from the Alexandria database", "space_group": "P4/mmm", "cell": {"a": 3.925, "c": 15.853}, "sites": [["Rh", "1a", 0, 0, 0], ["Rh", "2g", 0, 0, 0.2482], ["Pt", "1c", 0.5, 0.5, 0], ["Pt", "1d", 0.5, 0.5, 0.5], ["Pt", "2h", 0.5, 0.5, 0.2518], ["Pt", "4i", 0, 0.5, 0.125], ["Pt", "4i", 0, 0.5, 0.3762], ["Zn", "1b", 0, 0, 0.5]]}}, "values": {"formation_energy_eV_per_atom": -0.107, "energy_above_hull_meV_per_atom": 12, "cohesive_energy_eV_per_atom": 5.48, "band_gap_eV": 0.0, "states_at_fermi_level_per_eV_per_atom": 1.22, "unenhanced_sommerfeld_coefficient_mJ_per_K2_per_mol_of_atoms": 2.87, "density_g_per_cm3": 18.9, "volume_Å3_per_atom": 14.91, "magnetic_order": "ferromagnetic", "kind_of_order_is_decided_in_this_method": true, "net_moment_μB_per_formula_unit": 5.35, "formation_energy_with_spin_orbit_eV_per_atom": -0.105, "band_gap_with_spin_orbit_eV": 0.0, "states_at_fermi_level_with_spin_orbit_per_eV_per_atom": 1.18, "dimensions_of_bonding": 3, "is_polar": false, "nearest_neighbours_Å": {"Pt–Pt": 2.75, "Pt–Zn": 2.75, "Rh–Pt": 2.75}, "neighbours": {"Rh1 and Rh2": "12 Pt at 2.75 to 2.79 Å [cuboctahedron]", "Pt1, Pt3 and Pt4": "4 Rh at 2.75 to 2.77 Å and 8 Pt at 2.76 to 2.78 Å [cuboctahedron]", "Pt2": "8 Pt at 2.75 Å and 4 Zn at 2.76 Å [cuboctahedron]", "Pt5": "8 Pt (2 at 2.75 and 6 at 2.76 Å), 2 Zn at 2.75 Å and 2 Rh at 2.79 Å [cuboctahedron]", "Zn": "12 Pt (8 at 2.75 and 4 at 2.76 Å) [cuboctahedron]"}, "shortest_distances_of_other_pairs_Å": {"Rh–Rh": 3.9, "Zn–Zn": 3.9, "Rh–Zn": 3.93}, "lowest_mixture_of_other_formulas": [{"formula": "Pt7Zn", "space_group": "Fm-3m", "share_of_atoms": 0.5, "formation_energy_eV_per_atom": -0.21, "structure_is_by_analogy": true}, {"formula": "RhPt2", "space_group": "Immm", "share_of_atoms": 0.375, "formation_energy_eV_per_atom": -0.028, "structure_is_from": "Alexandria"}, {"formula": "RhPt", "space_group": "I4_1/amd", "share_of_atoms": 0.125, "formation_energy_eV_per_atom": -0.029, "structure_is_from": "Alexandria"}], "energy_above_that_mixture_meV_per_atom": 12}, "run_times": {"relaxation_and_ground_state": ["The learned potential PET-MAD, first guess at the structure, which DFT may not use (16 atoms): 12 s on 4 vCPUs (Intel Xeon).", "r²SCAN single point, 4 runs (16 atoms): from 27 s (32 k-points, spin-polarised) to 75 s (196 k-points, spin-polarised, light settings) on 4 vCPUs, summing to 2.8 min.", "r²SCAN single point, 33 runs (spin-polarised): from 10 s (16 atoms, 243 k-points, light settings) to 3.9 min (32 atoms, 128 k-points, light settings) on 16 vCPUs, summing to 24 min.", "r²SCAN relaxation, 5 runs (spin-polarised): from 14 s (16 atoms, 196 k-points, 5 steps) to 95 s (32 atoms, 576 k-points, 4 steps) on 16 vCPUs (AMD EPYC), summing to 4.1 min.", "r²SCAN single point with band energies (16 atoms, 1,152 k-points, bands at 111 k-points, spin-polarised): 61 s on 16 vCPUs (AMD EPYC).", "r²SCAN single point with density of states (16 atoms, 98 k-points, 784-point k-mesh for the density of states, spin-polarised): 30 s on 16 vCPUs (Intel Xeon).", "r²SCAN+SOC single point with density of states (16 atoms, 98 k-points, 784-point k-mesh for the density of states): 57 s on 16 vCPUs (AMD EPYC).", "Together these used 8.5 vCPU-hours."]}}